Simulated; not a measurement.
{"formula": "SrLaMnSbO6", "space_group": "Pc", "property": "dielectric response", "method": {"name": "r²SCAN+U (U = 1.7 eV on Mn) finite displacements for the vibrations and the Born charges, by forces and Berry phases, and HSE06 perturbation theory for the electronic permittivity, at 0 K, in its magnetic order", "program": "dft", "known_error": "In our tests of this method on magnetic insulators in which HSE06 gave a value, most of them with a U, the electronic permittivity was typically 5% from the measured one (12 crystals, whose mean errors reached 10%), and the static one typically 7% (15, many measured at room temperature, whose mean errors reached 21%)."}, "notes": ["Perturbation theory here doesn't take r²SCAN with spin, so the electronic permittivity is HSE06's, on the same structure.", "The indices and the reflectance, at normal incidence, hold well below the gap and above the vibrations, and the polarisability is by Clausius and Mossotti's relation. A single permittivity is a mean over directions, and the single index and the reflectance follow from the mean electronic permittivity. The principal indices are listed lowest first, and the birefringence is their spread.", "Tensors have x along a and y in the plane of a and b, and a Born tensor is that of the atom at its site's listed position, with a row for each direction of the field. An element's sites are numbered in the structure's order.", "The listed frequencies are harmonic, at Γ and transverse, with each degenerate set given once. Stability away from Γ wasn't calculated.", "The static permittivity is for a cell that keeps its shape, so it leaves out any part from a piezoelectric strain.", "The values leave out spin–orbit coupling.", "The remaining notes are on the crystal's structure and ground state.", "In our tests on oxides of divalent Mn or Ni, the gap in r²SCAN with a U was mostly too narrow, by up to 1.8 eV.", "r²SCAN+U can choose the wrong magnetic order, or give one to a crystal that really has none."], "structure": {"cell": {"a": 5.692, "b": 5.775, "c": 9.881, "beta": 125.2}, "sites": [["Sr", "2a", 0, 0.2154, 0], ["La", "2a", 0.4805, 0.295, 0.4988], ["Mn", "2a", 0.2421, 0.2454, 0.7503], ["Sb", "2a", 0.743, 0.2477, 0.2506], ["O", "2a", 0.0711, 0.054, 0.296], ["O", "2a", 0.4305, 0.4549, 0.212], ["O", "2a", 0.5061, 0.035, 0.7034], ["O", "2a", 0.5781, 0.2781, 0.0113], ["O", "2a", 0.8904, 0.2282, 0.4892], ["O", "2a", 0.9936, 0.4789, 0.7959]], "relaxed_in": "r²SCAN+U (U = 1.7 eV on Mn)", "starting_structure": "a calculated one from the Materials Project"}, "values": {"static_permittivity": 18.6, "electronic_permittivity": 4.02, "ionic_permittivity": 14.6, "refractive_index": 2.01, "principal_refractive_indices": [1.997, 2.006, 2.015], "birefringence": 0.018, "reflectance_below_the_gap": 0.112, "electronic_polarisability_Å3_per_formula_unit": 15.9, "static_permittivity_tensor": [[18.0, 0, -0.2], [0, 18.4, 0], [-0.2, 0, 19.4]], "electronic_permittivity_tensor": [[4.06, 0, 0.02], [0, 4.02, 0], [0.02, 0, 3.99]], "born_charges_e": [{"site": "Sr", "mean": 2.51, "tensor": [[2.59, 0.11, 0.02], [0.05, 2.5, 0.01], [-0.02, 0.03, 2.44]]}, {"site": "La", "mean": 4.21, "tensor": [[4.33, 0.25, 0.14], [0.26, 4.2, -0.05], [-0.05, 0.1, 4.08]]}, {"site": "Mn", "mean": 2.55, "tensor": [[2.54, 0.08, -0.1], [-0.01, 2.56, 0.07], [0.03, 0.04, 2.55]]}, {"site": "Sb", "mean": 4.54, "tensor": [[4.54, 0.1, 0.08], [0.1, 4.51, -0.14], [0.09, -0.04, 4.56]]}, {"site": "O1", "mean": -2.31, "tensor": [[-2.52, 0.21, -0.31], [0.28, -2.36, -0.19], [-0.34, -0.2, -2.05]]}, {"site": "O2", "mean": -2.27, "tensor": [[-2.45, 0.3, 0.15], [0.3, -2.27, 0.22], [0.18, 0.18, -2.09]]}, {"site": "O3", "mean": -2.33, "tensor": [[-2.15, 0.27, 0.02], [0.33, -2.77, 0.48], [0.06, 0.48, -2.07]]}, {"site": "O4", "mean": -2.28, "tensor": [[-1.89, 0.13, 0.09], [0.16, -2.26, 0.13], [0.12, 0.14, -2.69]]}, {"site": "O5", "mean": -2.34, "tensor": [[-2.64, 0.18, 0.27], [0.19, -1.73, 0.05], [0.26, 0.03, -2.66]]}, {"site": "O6", "mean": -2.27, "tensor": [[-2.35, 0.31, -0.35], [0.28, -2.39, -0.04], [-0.34, -0.03, -2.07]]}], "infrared_active_frequencies_cm-1": [85, 95, 103, 108, 116, 123, 130, 136, 140, 144, 149, 154, 159, 160, 161, 166, 181, 185, 202, 211, 215, 221, 223, 225, 227, 259, 268, 273, 275, 282, 289, 318, 324, 336, 340, 356, 361, 370, 391, 401, 405, 409, 414, 442, 476, 499, 503, 510, 577, 579, 585, 589, 595, 598, 634, 654, 663], "permittivity_that_each_adds": [0.21, 0.03, 0.02, 0.31, 0.22, 0.68, 0.6, 0.11, 0.0, 0.33, 1.47, 0.59, 0.06, 1.37, 0.45, 0.18, 0.04, 0.01, 0.5, 0.88, 0.99, 0.19, 0.46, 0.38, 0.5, 0.0, 0.01, 0.01, 0.0, 0.05, 0.01, 0.13, 0.21, 0.87, 0.27, 0.76, 0.93, 0.01, 0.04, 0.0, 0.02, 0.0, 0.01, 0.01, 0.01, 0.0, 0.0, 0.0, 0.02, 0.23, 0.0, 0.19, 0.0, 0.17, 0.0, 0.0, 0.0], "other_optical_frequencies_cm-1": [], "highest_polar_longitudinal_frequency_cm-1": 678}, "ground_state": {"method": "r²SCAN+U", "program": "dft", "energy_above_hull_meV_per_atom": 0, "magnetic_order": "antiferromagnetic"}, "notes_on_the_results": {"notes": ["Of the 14.6 that the ions add to the mean permittivity, 1.47 comes from the vibration at 149 cm⁻¹ (kinetic energy 51% Sr, 18% Sb, 15% O and 11% Mn) and 1.37 from that at 160 cm⁻¹ (30% Sr, 22% O, 18% La, 17% Sb and 13% Mn). The lowest vibration that adds 0.1 or more is at 85 cm⁻¹ (38% La, 32% Sr, 15% Sb and 13% O), and adds 0.21. The polar vibrations' mean frequency, weighted by what each adds and taken over inverse squares, is 177 cm⁻¹.", "The lowest optical vibration's kinetic energy is 38% La, 32% Sr, 15% Sb and 13% O, and the highest one's 100% O.", "For comparison, the crystal was relaxed again and calculated wholly in PBEsol, with a U of 3.9 eV on Mn. Its volume there is 0.7% smaller. Its gap on the k-mesh is then 2.22 eV. That gives a mean electronic permittivity of 4.68 and a static one of 19.7, with the lowest vibration at 82 cm⁻¹. That relaxation, and any run in PBEsol with phonons or Berry phases, count in this record's times, but not in its values."]}, "run_times": {"this_property": ["r²SCAN+U finite-difference Γ-point phonons with their ground state (40 atoms, 32 k-points, spin-polarised): 45 min on 16 vCPUs (Intel Xeon).", "r²SCAN+U single point with Berry-phase polarisation, 61 runs (40 atoms, 48 k-points, spin-polarised): 47 s to 3.0 min each on 16 vCPUs, summing to 1.9 h.", "HSE06 single point (40 atoms, 12 k-points, spin-polarised): 50 s on 16 vCPUs (Intel Xeon 6975P-C).", "HSE06 DFPT permittivity and Born charges with their ground state (40 atoms, 12 k-points, further k-points of its own for the field's response, spin-polarised): 31 min on 32 vCPUs (AMD EPYC).", "PBEsol+U single point (40 atoms, 16 k-points, spin-polarised): 53 s on 4 vCPUs (Intel Xeon).", "PBEsol+U single point (40 atoms, 75 k-points, spin-polarised): 39 s on 16 vCPUs (AMD EPYC).", "PBEsol+U relaxation (40 atoms, 16 k-points, spin-polarised, 5 steps): 40 s on 16 vCPUs (Intel Xeon).", "PBEsol+U single point with band energies, 3 runs (40 atoms, 75 k-points, spin-polarised): from 77 s (bands at 15 k-points) to 2.8 min (bands at 68 k-points) on 16 vCPUs (Intel Xeon), summing to 5.4 min.", "PBEsol+U DFPT Γ-point phonons, permittivity and Born charges with their ground state (40 atoms, 32 k-points, further k-points of its own for the field's response, spin-polarised): 12 min on 16 vCPUs (Intel Xeon).", "Together these used 63 vCPU-hours."]}}